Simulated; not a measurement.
{"formula": "C13H10Cl2N2PtS", "space_group": "P-1", "property": "Bader charges", "method": {"name": "r²SCAN+rVV10, with Bader's analysis of the density", "program": "our DFT code", "known_error": "In our tests on over 100 crystals, our DFT code's and VASP's mean charges of an element differed by 0.01 e in the median, and by about 0.3 e at most, in perchlorates, where our DFT code's match a calculation with all the electrons."}, "notes": ["Sites are numbered by element in the order of the structure's list, and are given only where an element's atoms differ by 0.05 e or more.", "A Bader charge is not an oxidation state: in a salt it's usually smaller, and in an alloy it also counts how the atoms share the space.", "Our own script averages the atoms' charges, and gives any maximum of the density on a bond between two like atoms of a non-metal or metalloid to those atoms.", "The values leave out spin–orbit coupling."], "caution": "The crystal's structure or ground state is in some doubt; see the notes after the results.", "structure": {"cell": {"a": 7.171, "b": 8.645, "c": 11.03, "alpha": 105.21, "beta": 91.78, "gamma": 97.08}, "sites": [["N", "2i", 0.222, 0.0852, 0.0086], ["N", "2i", 0.2647, 0.9413, 0.9732], ["H", "2i", 0.0817, 0.4432, 0.3649], ["H", "2i", 0.0863, 0.4622, 0.8508], ["H", "2i", 0.1346, 0.3671, 0.1361], ["H", "2i", 0.1851, 0.9712, 0.3872], ["H", "2i", 0.229, 0.3696, 0.9401], ["H", "2i", 0.2818, 0.3657, 0.7835], ["H", "2i", 0.2549, 0.0881, 0.7873], ["H", "2i", 0.3255, 0.9682, 0.5664], ["H", "2i", 0.4098, 0.6909, 0.502], ["H", "2i", 0.4405, 0.5369, 0.6618], ["Pt", "2i", 0.2816, 0.8117, 0.0936], ["C", "2i", 0.1144, 0.3239, 0.3183], ["C", "2i", 0.1309, 0.2101, 0.3856], ["C", "2i", 0.1422, 0.2807, 0.1909], ["C", "2i", 0.1746, 0.0554, 0.3308], ["C", "2i", 0.1874, 0.1266, 0.1341], ["C", "2i", 0.2047, 0.0112, 0.2037], ["C", "2i", 0.2275, 0.436, 0.8688], ["C", "2i", 0.2953, 0.9681, 0.7582], ["C", "2i", 0.3063, 0.8798, 0.847], ["C", "2i", 0.3333, 0.8993, 0.6351], ["C", "2i", 0.3594, 0.7243, 0.8118], ["C", "2i", 0.3817, 0.7432, 0.5992], ["C", "2i", 0.397, 0.6563, 0.6878], ["S", "2i", 0.3913, 0.6198, 0.9287], ["Cl", "2i", 0.0958, 0.2629, 0.5454], ["Cl", "2i", 0.3095, 0.682, 0.2495]], "relaxed_in": "r²SCAN+rVV10", "starting_structure": "a measured one from the Crystallography Open Database"}, "values": {"mean_charges_e": {"N": -0.58, "H": 0.08, "Pt": 0.56, "C": 0.04, "S": 0.13, "Cl": -0.4}, "charges_of_unlike_sites_e": {"C1": 0.03, "C2": 0.02, "C3": -0.02, "C4": 0.02, "C5": 0.43, "C6": -0.09, "C7": -0.15, "C8": 0.01, "C9": 0.38, "C10": 0.0, "C11": -0.15, "C12": -0.02, "C13": 0.01, "Cl1": -0.25, "Cl2": -0.55}, "mean_basin_volumes_Å3": {"N": 11.3, "H": 6.5, "Pt": 23.3, "C": 10.1, "S": 19.3, "Cl": 31.4}}, "ground_state": {"method": "r²SCAN+rVV10", "program": "our DFT code", "energy_above_hull_meV_per_atom": 338, "magnetic_order": "none"}, "notes_on_the_results": {"notes": ["The remaining notes are on the crystal's structure and ground state.", "Its volume ends 5% smaller than in the measured structure from which it began. The calculation leaves out thermal and zero-point expansion.", "In our tests on crystals of molecules, so narrow a gap in r²SCAN+rVV10 was typically 25 to 40% narrower than HSE06's."]}, "run_times": {"this_property": ["Our DFT code, r²SCAN+rVV10 single point with Bader charges (58 atoms, 72 k-points): 67 s on 16 vCPUs (Intel Xeon)."]}}